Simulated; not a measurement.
{"formula": "ZnMnGeO4", "space_group": "Pnma", "property": "infrared spectrum", "method": {"name": "r²SCAN+U (U = 1.7 eV on Mn), from the harmonic vibrations at Γ and the Born charges, with those charges from Berry phases, and with the electronic permittivity in PBEsol+U (U = 3.9 eV on Mn)", "program": "dft", "known_error": "In our tests of r²SCAN on 200 measured infrared and Raman lines of 41 crystals, half of the frequencies were within 1.6% and nine in ten within 7%, soft ones worst, but no intensity was compared with a measurement; none of those tests was on a magnet."}, "notes": ["By symmetry, the optical modes are 11Ag + 7B1g + 11B2g + 7B3g, seen in Raman spectra alone; 13B1u + 9B2u + 13B3u, seen in infrared spectra alone; and 10Au, seen in neither.", "Only a few kinds of bond are examined in naming a mode's motion, so it may also stretch others.", "The lines are at their harmonic, transverse frequencies. Stability away from Γ wasn't calculated. Intensities are areas, averaged over directions and for a mole of the formula as it's written. A relative one has the largest as 100, and is null where symmetry forbids the line. Brackets give the direction of the field that is absorbed. Only the main shares of the kinetic energy are given.", "The remaining notes are on the crystal's structure and ground state.", "In our tests on oxides of divalent Mn or Ni, the gap in r²SCAN with a U was mostly too narrow, by up to 1.8 eV.", "r²SCAN+U can choose the wrong magnetic order, or give one to a crystal that really has none."], "caution": "Some of these results are doubtful; see the notes after them.", "structure": {"cell": {"a": 10.696, "b": 6.187, "c": 4.971}, "sites": [["Zn", "4a", 0, 0, 0], ["Mn", "4c", 0.2231, 0.25, 0.489], ["Ge", "4c", 0.4094, 0.25, 0.9307], ["O", "4c", 0.0577, 0.25, 0.7363], ["O", "4c", 0.4115, 0.25, 0.2805], ["O", "8d", 0.1596, 0.5255, 0.2686]], "relaxed_in": "r²SCAN+U (U = 1.7 eV on Mn)", "starting_structure": "a calculated one from the Materials Project"}, "values": {"infrared_active_lines": 35, "strongest_line_cm-1": 328, "its_intensity_km_per_mol": 596, "total_intensity_km_per_mol": 3779, "highest_polar_longitudinal_frequency_cm-1": 814, "lines": [{"frequency_cm-1": 41, "symmetry": "Au", "relative_intensity": null, "raman_active": false, "kinetic_energy": "Zn 51%, Ge 20%, O 16%"}, {"frequency_cm-1": 84, "symmetry": "B3u (∥ a)", "relative_intensity": 0, "raman_active": false, "kinetic_energy": "Zn 46%, Ge 32%, O 21%"}, {"frequency_cm-1": 86, "symmetry": "B2u (∥ b)", "relative_intensity": 0, "raman_active": false, "kinetic_energy": "Zn 89%"}, {"frequency_cm-1": 95, "symmetry": "Au", "relative_intensity": null, "raman_active": false, "kinetic_energy": "Zn 60%, Ge 28%"}, {"frequency_cm-1": 106, "symmetry": "B3g", "relative_intensity": null, "raman_active": true, "kinetic_energy": "Mn 57%, O 25%, Ge 18%"}, {"frequency_cm-1": 110, "symmetry": "Ag", "relative_intensity": null, "raman_active": true, "kinetic_energy": "Mn 62%, O 21%, Ge 17%"}, {"frequency_cm-1": 111, "symmetry": "B1g", "relative_intensity": null, "raman_active": true, "kinetic_energy": "Mn 40%, Ge 31%, O 29%"}, {"frequency_cm-1": 124, "symmetry": "B1u (∥ c)", "relative_intensity": 0, "raman_active": false, "kinetic_energy": "Zn 90%"}, {"frequency_cm-1": 125, "symmetry": "Au", "relative_intensity": null, "raman_active": false, "kinetic_energy": "Zn 85%"}, {"frequency_cm-1": 127, "symmetry": "B2g", "relative_intensity": null, "raman_active": true, "kinetic_energy": "Ge 43%, Mn 43%"}, {"frequency_cm-1": 129, "symmetry": "Ag", "relative_intensity": null, "raman_active": true, "kinetic_energy": "Ge 54%, Mn 25%, O 21%", "motion": "shifts GeO₄ groups"}, {"frequency_cm-1": 133, "symmetry": "B3u (∥ a)", "relative_intensity": 8, "raman_active": false, "kinetic_energy": "Zn 70%, Ge 24%"}, {"frequency_cm-1": 134, "symmetry": "B2u (∥ b)", "relative_intensity": 0, "raman_active": false, "kinetic_energy": "Zn 92%"}, {"frequency_cm-1": 142, "symmetry": "B1u (∥ c)", "relative_intensity": 0, "raman_active": false, "kinetic_energy": "Ge 50%, Mn 27%"}, {"frequency_cm-1": 143, "symmetry": "B3g", "relative_intensity": null, "raman_active": true, "kinetic_energy": "O 85%", "motion": "turns GeO₄ groups"}, {"frequency_cm-1": 159, "symmetry": "B3u (∥ a)", "relative_intensity": 0, "raman_active": false, "kinetic_energy": "Mn 83%"}, {"frequency_cm-1": 165, "symmetry": "B1u (∥ c)", "relative_intensity": 0, "raman_active": false, "kinetic_energy": "Zn 42%, Mn 38%"}, {"frequency_cm-1": 167, "symmetry": "B2u (∥ b)", "relative_intensity": 5, "raman_active": false, "kinetic_energy": "Mn 55%, Zn 31%"}, {"frequency_cm-1": 170, "symmetry": "B2g", "relative_intensity": null, "raman_active": true, "kinetic_energy": "Ge 42%, Mn 34%, O 24%", "motion": "shifts GeO₄ groups"}, {"frequency_cm-1": 171, "symmetry": "Au", "relative_intensity": null, "raman_active": false, "kinetic_energy": "Zn 53%, Mn 35%"}, {"frequency_cm-1": 177, "symmetry": "B1u (∥ c)", "relative_intensity": 0, "raman_active": false, "kinetic_energy": "Mn 73%"}, {"frequency_cm-1": 178, "symmetry": "B1g", "relative_intensity": null, "raman_active": true, "kinetic_energy": "O 81%, Ge 19%", "motion": "turns GeO₄ groups"}, {"frequency_cm-1": 205, "symmetry": "Ag", "relative_intensity": null, "raman_active": true, "kinetic_energy": "Mn 65%, O 20%, Ge 15%"}, {"frequency_cm-1": 213, "symmetry": "Ag", "relative_intensity": null, "raman_active": true, "kinetic_energy": "Ge 42%, Mn 35%, O 23%", "motion": "shifts GeO₄ groups"}, {"frequency_cm-1": 216, "symmetry": "B3g", "relative_intensity": null, "raman_active": true, "kinetic_energy": "Ge 48%, Mn 34%, O 18%"}, {"frequency_cm-1": 217, "symmetry": "B2g", "relative_intensity": null, "raman_active": true, "kinetic_energy": "Ge 45%, O 28%, Mn 28%", "motion": "shifts GeO₄ groups"}, {"frequency_cm-1": 221, "symmetry": "B2u (∥ b)", "relative_intensity": 10, "raman_active": false, "kinetic_energy": "O 72%", "motion": "turns GeO₄ groups"}, {"frequency_cm-1": 230, "symmetry": "B3u (∥ a)", "relative_intensity": 0, "raman_active": false, "kinetic_energy": "Zn 73%"}, {"frequency_cm-1": 232, "symmetry": "Au", "relative_intensity": null, "raman_active": false, "kinetic_energy": "O 90%", "motion": "turns GeO₄ groups"}, {"frequency_cm-1": 235, "symmetry": "B1g", "relative_intensity": null, "raman_active": true, "kinetic_energy": "Mn 47%, O 28%, Ge 25%"}, {"frequency_cm-1": 236, "symmetry": "B2g", "relative_intensity": null, "raman_active": true, "kinetic_energy": "Mn 78%"}, {"frequency_cm-1": 238, "symmetry": "B3u (∥ a)", "relative_intensity": 51, "raman_active": false, "kinetic_energy": "Mn 71%, O 17%", "motion": "stretches Mn–O"}, {"frequency_cm-1": 241, "symmetry": "B1u (∥ c)", "relative_intensity": 43, "raman_active": false, "kinetic_energy": "Zn 40%, Ge 21%, Mn 20%"}, {"frequency_cm-1": 243, "symmetry": "B2u (∥ b)", "relative_intensity": 14, "raman_active": false, "kinetic_energy": "Zn 43%, O 35%, Ge 17%"}, {"frequency_cm-1": 257, "symmetry": "Au", "relative_intensity": null, "raman_active": false, "kinetic_energy": "Zn 43%, Mn 25%, O 17%"}, {"frequency_cm-1": 259, "symmetry": "Ag", "relative_intensity": null, "raman_active": true, "kinetic_energy": "O 87%", "motion": "turns GeO₄ groups"}, {"frequency_cm-1": 276, "symmetry": "B3g", "relative_intensity": null, "raman_active": true, "kinetic_energy": "O 100%", "motion": "stretches Zn–O"}, {"frequency_cm-1": 277, "symmetry": "B2g", "relative_intensity": null, "raman_active": true, "kinetic_energy": "O 99%", "motion": "turns GeO₄ groups"}, {"frequency_cm-1": 279, "symmetry": "B3u (∥ a)", "relative_intensity": 3, "raman_active": false, "kinetic_energy": "Zn 66%, O 19%", "motion": "stretches Zn–O"}, {"frequency_cm-1": 282, "symmetry": "B1g", "relative_intensity": null, "raman_active": true, "kinetic_energy": "O 92%", "motion": "turns GeO₄ groups"}, {"frequency_cm-1": 284, "symmetry": "B1u (∥ c)", "relative_intensity": 16, "raman_active": false, "kinetic_energy": "Zn 69%"}, {"frequency_cm-1": 310, "symmetry": "Au", "relative_intensity": null, "raman_active": false, "kinetic_energy": "O 93%", "motion": "stretches Mn–O and Zn–O"}, {"frequency_cm-1": 327, "symmetry": "B1u (∥ c)", "relative_intensity": 1, "raman_active": false, "kinetic_energy": "O 96%", "motion": "turns GeO₄ groups"}, {"frequency_cm-1": 328, "symmetry": "B2u (∥ b)", "relative_intensity": 100, "raman_active": false, "kinetic_energy": "O 83%", "motion": "bends GeO₄ groups"}, {"frequency_cm-1": 328, "symmetry": "B3u (∥ a)", "relative_intensity": 23, "raman_active": false, "kinetic_energy": "O 89%", "motion": "turns GeO₄ groups"}, {"frequency_cm-1": 329, "symmetry": "Ag", "relative_intensity": null, "raman_active": true, "kinetic_energy": "O 92%", "motion": "bends GeO₄ groups"}, {"frequency_cm-1": 334, "symmetry": "B2g", "relative_intensity": null, "raman_active": true, "kinetic_energy": "O 93%", "motion": "bends GeO₄ groups"}, {"frequency_cm-1": 343, "symmetry": "B1g", "relative_intensity": null, "raman_active": true, "kinetic_energy": "O 98%", "motion": "bends GeO₄ groups"}, {"frequency_cm-1": 345, "symmetry": "B3u (∥ a)", "relative_intensity": 40, "raman_active": false, "kinetic_energy": "O 77%, Ge 16%", "motion": "bends GeO₄ groups"}, {"frequency_cm-1": 356, "symmetry": "Au", "relative_intensity": null, "raman_active": false, "kinetic_energy": "O 77%", "motion": "stretches Zn–O"}, {"frequency_cm-1": 362, "symmetry": "B2u (∥ b)", "relative_intensity": 2, "raman_active": false, "kinetic_energy": "O 92%", "motion": "turns GeO₄ groups"}, {"frequency_cm-1": 371, "symmetry": "B3g", "relative_intensity": null, "raman_active": true, "kinetic_energy": "O 96%", "motion": "stretches Mn–O"}, {"frequency_cm-1": 386, "symmetry": "B1u (∥ c)", "relative_intensity": 11, "raman_active": false, "kinetic_energy": "O 87%", "motion": "bends GeO₄ groups"}, {"frequency_cm-1": 405, "symmetry": "Au", "relative_intensity": null, "raman_active": false, "kinetic_energy": "O 97%", "motion": "bends GeO₄ groups"}, {"frequency_cm-1": 407, "symmetry": "B2u (∥ b)", "relative_intensity": 0, "raman_active": false, "kinetic_energy": "O 97%", "motion": "bends GeO₄ groups"}, {"frequency_cm-1": 408, "symmetry": "Ag", "relative_intensity": null, "raman_active": true, "kinetic_energy": "O 89%", "motion": "bends GeO₄ groups"}, {"frequency_cm-1": 413, "symmetry": "B1u (∥ c)", "relative_intensity": 0, "raman_active": false, "kinetic_energy": "O 93%", "motion": "bends GeO₄ groups"}, {"frequency_cm-1": 427, "symmetry": "B1u (∥ c)", "relative_intensity": 84, "raman_active": false, "kinetic_energy": "O 74%, Ge 24%", "motion": "bends GeO₄ groups"}, {"frequency_cm-1": 429, "symmetry": "B3u (∥ a)", "relative_intensity": 0, "raman_active": false, "kinetic_energy": "O 86%", "motion": "bends GeO₄ groups"}, {"frequency_cm-1": 448, "symmetry": "B3u (∥ a)", "relative_intensity": 0, "raman_active": false, "kinetic_energy": "O 78%, Ge 17%", "motion": "bends GeO₄ groups"}, {"frequency_cm-1": 452, "symmetry": "B2g", "relative_intensity": null, "raman_active": true, "kinetic_energy": "O 87%", "motion": "bends GeO₄ groups"}, {"frequency_cm-1": 460, "symmetry": "Ag", "relative_intensity": null, "raman_active": true, "kinetic_energy": "O 80%, Ge 19%", "motion": "bends GeO₄ groups"}, {"frequency_cm-1": 471, "symmetry": "B3g", "relative_intensity": null, "raman_active": true, "kinetic_energy": "O 93%", "motion": "bends GeO₄ groups"}, {"frequency_cm-1": 476, "symmetry": "B1g", "relative_intensity": null, "raman_active": true, "kinetic_energy": "O 91%", "motion": "bends GeO₄ groups"}, {"frequency_cm-1": 480, "symmetry": "B2g", "relative_intensity": null, "raman_active": true, "kinetic_energy": "O 78%, Ge 18%", "motion": "bends GeO₄ groups"}, {"frequency_cm-1": 653, "symmetry": "Ag", "relative_intensity": null, "raman_active": true, "kinetic_energy": "O 85%, Ge 15%", "motion": "stretches Ge–O antisymmetrically"}, {"frequency_cm-1": 658, "symmetry": "B2g", "relative_intensity": null, "raman_active": true, "kinetic_energy": "O 84%, Ge 16%", "motion": "stretches Ge–O antisymmetrically"}, {"frequency_cm-1": 678, "symmetry": "B3u (∥ a)", "relative_intensity": 56, "raman_active": false, "kinetic_energy": "O 86%", "motion": "stretches Ge–O antisymmetrically"}, {"frequency_cm-1": 688, "symmetry": "B2u (∥ b)", "relative_intensity": 83, "raman_active": false, "kinetic_energy": "O 83%, Ge 16%", "motion": "stretches Ge–O antisymmetrically"}, {"frequency_cm-1": 689, "symmetry": "B3g", "relative_intensity": null, "raman_active": true, "kinetic_energy": "O 83%, Ge 17%", "motion": "stretches Ge–O antisymmetrically"}, {"frequency_cm-1": 701, "symmetry": "Au", "relative_intensity": null, "raman_active": false, "kinetic_energy": "O 82%, Ge 17%", "motion": "stretches Ge–O antisymmetrically"}, {"frequency_cm-1": 703, "symmetry": "B1g", "relative_intensity": null, "raman_active": true, "kinetic_energy": "O 81%, Ge 19%", "motion": "stretches Ge–O antisymmetrically"}, {"frequency_cm-1": 723, "symmetry": "B1u (∥ c)", "relative_intensity": 0, "raman_active": false, "kinetic_energy": "O 92%", "motion": "stretches Ge–O"}, {"frequency_cm-1": 736, "symmetry": "Ag", "relative_intensity": null, "raman_active": true, "kinetic_energy": "O 99%", "motion": "stretches Ge–O symmetrically"}, {"frequency_cm-1": 737, "symmetry": "B3u (∥ a)", "relative_intensity": 3, "raman_active": false, "kinetic_energy": "O 99%", "motion": "stretches Ge–O symmetrically"}, {"frequency_cm-1": 740, "symmetry": "B2g", "relative_intensity": null, "raman_active": true, "kinetic_energy": "O 98%", "motion": "stretches Ge–O symmetrically"}, {"frequency_cm-1": 741, "symmetry": "B1u (∥ c)", "relative_intensity": 14, "raman_active": false, "kinetic_energy": "O 90%", "motion": "stretches Ge–O"}, {"frequency_cm-1": 761, "symmetry": "Ag", "relative_intensity": null, "raman_active": true, "kinetic_energy": "O 84%, Ge 16%", "motion": "stretches Ge–O antisymmetrically"}, {"frequency_cm-1": 762, "symmetry": "B1u (∥ c)", "relative_intensity": 62, "raman_active": false, "kinetic_energy": "O 82%, Ge 18%", "motion": "stretches Ge–O antisymmetrically"}, {"frequency_cm-1": 766, "symmetry": "B3u (∥ a)", "relative_intensity": 2, "raman_active": false, "kinetic_energy": "O 82%, Ge 18%", "motion": "stretches Ge–O antisymmetrically"}, {"frequency_cm-1": 770, "symmetry": "B2g", "relative_intensity": null, "raman_active": true, "kinetic_energy": "O 84%, Ge 15%", "motion": "stretches Ge–O antisymmetrically"}]}, "ground_state": {"method": "r²SCAN+U", "program": "dft", "energy_above_hull_meV_per_atom": 23, "magnetic_order": "antiferromagnetic"}, "notes_on_the_results": {"notes": ["HSE06 gave no electronic permittivity. The response to a field didn't converge with the k-points of our usual mesh, and no finer one was run. So PBEsol stood in for HSE06, with a U of 3.9 eV on Mn. In our tests PBEsol+U's value was 8 to 34% above HSE06's in seven magnets, and 81% in one with a narrow gap, so it doesn't compare well with another crystal's in HSE06.", "The second strongest line, at 427 cm⁻¹, is 84% as strong as the strongest, so a small error could make them change places.", "The Born charges, as means over directions and each element's atoms, are 2.29 for Zn, 2.45 for Mn, 3.03 for Ge and −1.94 for O. A line's dipole needn't follow from the mean Born charges, since their principal values run from 1.74 to 2.71 for Zn and from −2.63 to −1.57 for O."]}, "run_times": {"this_property": ["r²SCAN+U finite-difference Γ-point phonons with their ground state (28 atoms, 48 k-points, spin-polarised): 26 min on 16 vCPUs (AMD EPYC).", "r²SCAN+U single point with Berry-phase polarisation, 26 runs (28 atoms, 90 k-points, spin-polarised): 2.5 to 5.0 min each on 16 vCPUs (AMD EPYC), summing to 89 min.", "HSE06 single point (28 atoms, 18 k-points, spin-polarised): 66 s on 16 vCPUs (AMD EPYC).", "HSE06 DFPT permittivity and Born charges with their ground state (28 atoms, 18 k-points, spin-polarised): 39 min on 32 vCPUs (AMD EPYC).", "PBEsol+U single point (28 atoms, 36 k-points, spin-polarised): 38 s on 4 vCPUs (AMD EPYC).", "PBEsol+U single point (28 atoms, 120 k-points, spin-polarised): 25 s on 16 vCPUs (AMD EPYC).", "PBEsol+U single point with band energies, 3 runs (28 atoms, 120 k-points, spin-polarised): from 29 s (bands at 7 k-points) to 59 s (bands at 68 k-points) on 16 vCPUs (AMD EPYC), summing to 2.1 min.", "PBEsol+U DFPT permittivity and Born charges with their ground state, 2 runs (28 atoms, spin-polarised): 3.0 min (18 k-points) and 7.6 min (48 k-points, 192-point k-mesh for the field's response in a reduced basis) on 16 vCPUs (AMD EPYC).", "Together these used 55 vCPU-hours."]}}